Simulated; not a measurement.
{"title": "Cr dissolved in Au", "series": ["Cr in elemental metals, on the host's site", "Guests in Au, on the host's site"], "method": "Plane-wave PAW DFT in our DFT code, in a neutral periodic cell of the ideal crystal, of fixed size, at 0 K, with no zero-point energy or spin–orbit coupling. The learned potential PET-MAD-S 1.6 proposed starting structures, and gives none of the values. r²SCAN relaxed them with quicker settings: a 2×2×2 k-mesh, a smearing of 0.2 eV, coarser grids, larger cores for a host's late metals, and plane waves that fade out around 390 eV. r²SCAN's energies are single points at those structures, on a 6×6×6 mesh (interpolated from a coarser one) with that cutoff at 510 eV and a search for lower electronic and magnetic states, and are extrapolated from a smearing of 0.1 eV to none. PBEsol, RPBE and optB86b-vdW gave single points on the coarse mesh, with spin only where r²SCAN has moments and with those structures stretched to each one's own lattice, and take r²SCAN's correction for the mesh.", "definitions": "A solution energy is that of putting one guest atom in the crystal, and is positive where that costs energy. The guest comes from body-centred cubic Cr, begun antiferromagnetic, whose atoms' moments, in μB, are 2.5 in r²SCAN, 0.0 in PBEsol, 1.4 in RPBE and 0.8 in optB86b-vdW. A removed host atom joins the host. A relaxation volume is by how much the defect would swell a free crystal, from the cell's pressure. The strain energy is roughly what that swelling would take off the solution energy, and hasn't been taken off. A route's highest saddle includes the making of any vacancy, and so is its activation energy in equilibrium, along its easiest direction. Routes and sites that aren't listed aren't compared, and may be lower.", "known_errors": "These solution energies haven't been checked against measurements. In metals, solutes' activation energies by vacancies were on average 6% off the measured ones, and their differences 74%. That misses our mark for the differences. In tests, a final mesh 1.6 times as dense moved 9 solution energies by 0.03 eV on average (0.9% of their size, and 0.06 eV at most). Cells of twice the size moved 15 solution energies by 0.05 eV on average (1.4% of their size, and 0.19 eV at most). VASP in our DFT code's place moved 9 solution energies by 0.01 eV on average (0.3% of their size, and 0.03 eV at most).", "host": {"name": "Au", "structure": "face-centred cubic", "space_group": "Fm-3m (225)", "r²SCAN lattice constants, Å": [4.125, 4.125, 4.125], "r²SCAN bulk modulus, GPa": 154, "supercell": "108 sites, at least 12.37 Å from their images"}, "sites": {"on the Au site": {"solution energy, eV": {"r²SCAN": -0.3, "PBEsol": 0.25, "RPBE": -0.01, "optB86b-vdW": 0.19}, "agreement": "r²SCAN, PBEsol, RPBE and optB86b-vdW put it from -0.30 to 0.25 eV, a spread of 183% of r²SCAN's value, and differ on its sign.", "in r²SCAN": {"guest's nearest atoms' distances, Å": {"Au": [2.88, 2.88, 2.88, 2.88, 2.88, 2.88, 2.88, 2.88, 2.88, 2.88, 2.88, 2.88]}, "guest's Bader charge, e": 1.04, "guest's Bader volume, Å³": 11.3, "guest's moment, μB": 3.83, "relaxation volume, Å³": -1.8, "those distances in the perfect crystal, Å": {"Au": [2.92, 2.92, 2.92, 2.92, 2.92, 2.92, 2.92, 2.92, 2.92, 2.92, 2.92, 2.92]}, "guest's distance from the site, Å": 0.0, "largest move of a host atom, Å": 0.03, "strain energy of the fixed cell, eV": 0.0, "atoms around the guest (x y z from it, Å)": "Au -2.04 -2.04 0.00; Au 0.00 -2.04 2.04; Au -2.04 0.00 2.04; Au -2.04 0.00 -2.04; Au -2.04 2.04 0.00; Au 0.00 -2.04 -2.04; Au 2.04 -2.04 0.00; Au 2.04 0.00 2.04; Au 0.00 2.04 2.04; Au 2.04 0.00 -2.04; Au 0.00 2.04 -2.04; Au 2.04 2.04 0.00"}}}, "compared": {"each route's highest saddle over the guest on its lowest site, eV": {"by vacancies": {"r²SCAN": 1.23, "PBEsol": 1.68, "RPBE": 1.09, "optB86b-vdW": 1.52}}}, "run_times": ["r²SCAN relaxation of the perfect supercell, in our DFT code (108 atoms): 112 s on 16 vCPUs (AMD EPYC).", "r²SCAN single points at the full cutoff, on the fine mesh with a search for lower electronic states, and on the coarse mesh, in our DFT code, 2 runs (108 atoms): 41 to 43 s each on one H100.", "single points in PBEsol, RPBE, optB86b-vdW, in our DFT code, 2 runs (108 atoms): 18 to 32 s each on one H100.", "relaxations of a reference crystal or molecule in each functional, in our DFT code, 4 runs (1 to 2 atoms): 9 to 24 s each on 8 vCPUs (AMD EPYC, Intel Xeon).", "a search for single sites' forms with the learned potential PET-MAD-S 1.6, which only proposes structures (108 atoms): 116 s on 4 vCPUs (AMD EPYC).", "r²SCAN relaxations of one site, in our DFT code (108 atoms): 358 s on 8 vCPUs (AMD EPYC 9755)."]}